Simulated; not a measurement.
{"formula": "Ba2SrAs4", "space_group": "Fdd2", "property": "point defect", "of": {"defect": "Te on As's site", "site": ["As", "16b", 0.0943, 0.3287, 0.9967]}, "method": {"name": "HSE06 supercell at one k-point, with the atoms held where r²SCAN+rVV10 left them after a search in PBEsol, and corrected for its size", "program": "VASP 6.6.1, with our DFT code for the band gap and the permittivities, and pydefect 0.10.1 for the correction"}, "notes": ["Charges from +1 to −1 were calculated, in a supercell of 56 atoms whose images lie 12.2 Å apart. There, at one mean-value k-point, away from Γ, VASP relaxed eleven defect structures with PBEsol, and then, with r²SCAN+rVV10, the best at each charge that the defect held. A relaxation stops, often at its first step in the second functional, once it is predicted to gain under 4 meV more in the first or 8 meV in the second, and that gain is counted. One that runs out of steps may have up to 50 meV left. The size correction (after Kumagai and Oba) uses a static permittivity of 13.5 to 18.7 by axis. Of two sites it is on the one that is lowest at a charge of +1, by 0.78 eV in PBEsol. Its other charges were started only there, and on another site its levels may differ.", "Only the nearest neighbours are listed, so longer bonds may be left out."], "caution": "Some of these results are doubtful; see the notes after them.", "structure": {"cell": {"a": 15.409, "b": 18.753, "c": 6.078}, "sites": [["Ba", "16b", -0.0008, 0.168, 0], ["Sr", "8a", 0, 0, 0.5172], ["As", "16b", 0.0819, 0, 0.0145], ["As", "16b", 0.0943, 0.3287, 0.9967]], "relaxed_in": "r²SCAN+rVV10", "starting_structure": "a calculated one, made by putting other elements into a structure from the Materials Project or the Crystallography Open Database and relaxing it with the learned potential PET-OMat"}, "values": {"host_band_gap_eV": 1.18, "stable_charges": [1, 0, -1], "transition_levels": [{"charges": "+1/0", "above_valence_band_eV": 0.58, "below_conduction_band_eV": 0.59}, {"charges": "0/-1", "above_valence_band_eV": 0.82, "below_conduction_band_eV": 0.36}]}, "ground_state": {"method": "r²SCAN+rVV10", "program": "our DFT code", "energy_above_hull_meV_per_atom": 7, "magnetic_order": "none"}, "notes_on_the_results": {"notes": ["VASP then ran HSE06 on four of the defect's structures and on the perfect cell, with the atoms held. Those are the states that were stable in r²SCAN or might become so, and the hybrid hasn't tested any other charge. The valence-band top is the perfect cell's highest level, moved by r²SCAN's step from its k-point to the true top, and the gap of 1.2 eV is HSE06's by our DFT code.", "As the Fermi level rises through the gap, the defect's charge goes from +1 to 0, then −1. (+1/0) lies 0.58 eV above the valence-band top and 0.59 eV below the conduction-band bottom. (0/−1) lies 0.82 eV above the valence-band top and 0.36 eV below the conduction-band bottom.", "Counting from the valence-band top, the study from r²SCAN+rVV10's energies, in the same gap, has (+1/0) at 0.56 eV; (0/−1) at 0.84 eV.", "At a charge of +1, it has 1 As at 2.78 Å and 1 Sr at 3.30 Å, where As had 1 As at 2.47 Å and 1 Sr at 3.14 Å. At a charge of 0, with one unpaired electron and 64% of the atoms' spin on one As and one Te, it has 1 As at 3.19 Å, 4 Ba at 3.32 to 3.56 Å and 2 Sr at 3.32 to 3.34 Å, where As had 1 As at 2.47 Å, 1 Sr at 3.14 Å and 4 Ba at 3.32 to 3.38 Å, and lies 0.5 Å off the site. At a charge of −1, it has 2 Sr at 3.22 to 3.35 Å, 4 Ba at 3.25 to 3.59 Å and 2 As at 3.57 to 3.75 Å, where As had 1 As at 2.47 Å, 1 Sr at 3.14 Å and 4 Ba at 3.32 to 3.38 Å, and lies 0.7 Å off the site.", "Not every starting structure settled in the search for a distortion that traps an electron at a charge of +1, so a lower state at a charge of 0 may have been missed.", "The remaining notes are on the crystal's structure and ground state.", "At its size, the gap in r²SCAN+rVV10 is typically 20 to 40% too narrow, by our tests, and can be under half the real one."], "on_the_method": {"known_error": "Twenty donors' levels were 0.13 eV from measured ones on average, but the eight deeper than 0.1 eV were 0.3 off and the worst 1.2."}}, "run_times": {"this_property": ["Our DFT code, r²SCAN single point, 2 runs (14 atoms): 17 s (24 k-points) and 42 s (96 k-points) on 4 vCPUs (AMD EPYC).", "Our DFT code, r²SCAN single point with band energies (14 atoms, 48 k-points, bands at 88 k-points): 30 s on 16 vCPUs (AMD EPYC).", "Our DFT code, r²SCAN single point with band energies (14 atoms, 48 k-points, bands at 4 k-points): 28 s on 4 vCPUs (AMD EPYC).", "Our DFT code, HSE06 single point with band energies (14 atoms, 45 k-points, bands at 2 k-points): 4.7 min on 16 vCPUs (AMD EPYC).", "Our DFT code, r²SCAN single point with band energies (14 atoms, 75 k-points, bands at 4 k-points): 45 s on 4 vCPUs (Intel Xeon).", "Our DFT code, r²SCAN DFPT Γ-point phonons, permittivity and Born charges with their ground state (14 atoms, 48 k-points, further k-points of its own for the field's response): 2.4 min on 16 vCPUs (AMD EPYC).", "pydefect, finite-size charge corrections, 21 runs: 1 to 3 s each on 4 vCPUs (AMD EPYC), summing to 52 s.", "Its runs, timed or not, include those on the perfect crystal, and the semilocal search for the defect's structures."]}}